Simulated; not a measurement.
{"formula": "CaPdPtGa2", "space_group": "P4/nmm", "property": "electric field gradients and quadrupole couplings", "method": {"name": "r²SCAN", "program": "our DFT code", "known_error": "These runs use's own PAW data, which differ from the ground state's."}, "notes": ["The gradients are for atoms at rest. Vzz is the tensor's principal value of largest size. A coupling is the size of eQVzz/h, for the isotope's tabulated quadrupole moment Q (Stone, IAEA, INDC(NDS)-0833, 2021). A site's number counts its element's sites in the structure's order.", "Spin–orbit coupling is left out, which can move the gradients at and beside Pt. In our tests it moved some heavy elements' by next to nothing, and Bi's in Bi₂Se₃ by over half.", "We haven't compared a gradient at Pt with measurement, so the known error doesn't cover it."], "caution": "Some of these results are doubtful; see the notes after them.", "structure": {"origin_choice": 2, "cell": {"a": 4.209, "c": 10.561}, "sites": [["Ca", "2c", 0.25, 0.25, 0.2539], ["Pd", "2a", 0.75, 0.25, 0], ["Pt", "2c", 0.25, 0.25, 0.6358], ["Ga", "2b", 0.75, 0.25, 0.5], ["Ga", "2c", 0.25, 0.25, 0.8699]], "relaxed_in": "r²SCAN", "starting_structure": "a calculated one from the Open Quantum Materials Database"}, "values": {"sites": {"Ca": {"Vzz_1e21_V_per_m2": 1.64, "asymmetry": 0.0, "isotope": "43Ca", "quadrupole_coupling_size_MHz": 1.62, "highest_NQR_line_MHz": 0.347}, "Pd": {"Vzz_1e21_V_per_m2": 4.84, "asymmetry": 0.0, "isotope": "105Pd", "quadrupole_coupling_size_MHz": 77.3, "highest_NQR_line_MHz": 23.2}, "Pt": {"Vzz_1e21_V_per_m2": -7.95, "asymmetry": 0.0, "Vzz_axis": "along c (towards a neighbouring Ga)"}, "Ga1": {"Vzz_1e21_V_per_m2": -2.67, "asymmetry": 0.0, "isotope": "69Ga", "quadrupole_coupling_size_MHz": 11.1, "highest_NQR_line_MHz": 5.53}, "Ga2": {"Vzz_1e21_V_per_m2": -6.51, "asymmetry": 0.0, "isotope": "69Ga", "quadrupole_coupling_size_MHz": 26.9, "highest_NQR_line_MHz": 13.5}}}, "ground_state": {"method": "r²SCAN", "program": "our DFT code", "energy_above_hull_meV_per_atom": 0, "magnetic_order": "none"}, "notes_on_the_results": {"notes": ["By Löwdin's projections in our DFT code, Pt's d orbitals hold 9.04 electrons, and dxy + dx²−y² − (dxz + dyz)/2 − dz² is +0.04, with z along the axis of Vzz. These counts move charge from anions to cations, so they compare only between sites with like neighbours, and to about 0.03 electron. A positive imbalance makes Vzz more positive, but uneven p orbitals, which aren't counted, often outweigh it.", "The gradient at Pd and Pt is what is left of large parts that cancel. In our repeats of gradients over 0.3 × 10²¹ V/m² that passed our other checks, our DFT code's and VASP's sizes differed by over a quarter at 3 of 36 sites of Pd.", "At Ca, Pd, Ga1 and Ga2, a coarser mesh of k-points may change the gradient by up to a quarter, or by 0.04 × 10²¹ V/m² where it is small."]}, "run_times": {"this_property": ["Our DFT code, r²SCAN single point with electric field gradients (10 atoms, 2,250 k-points): 2.7 min on 4 vCPUs (Intel Xeon).", "Our DFT code, r²SCAN single point with electric field gradients on a coarser k-mesh as a check (10 atoms, 968 k-points): 72 s on 4 vCPUs (Intel Xeon).", "Our DFT code, r²SCAN single point (10 atoms, 486 k-points): 30 s on 4 vCPUs (AMD EPYC).", "Together these used 18 vCPU-minutes."]}}